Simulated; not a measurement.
{"formula": "C3H9N3O3", "space_group": "P-1", "property": "Bader charges", "method": {"name": "r²SCAN+rVV10, with Bader's analysis of the density", "program": "our DFT code", "known_error": "In our tests on over 100 crystals, our DFT code's and VASP's mean charges of an element differed by 0.01 e in the median, and by about 0.3 e at most, in perchlorates, where our DFT code's match a calculation with all the electrons."}, "notes": ["Sites are numbered by element in the order of the structure's list, and are given only where an element's atoms differ by 0.05 e or more.", "A Bader charge is not an oxidation state: in a salt it's usually smaller, and in an alloy it also counts how the atoms share the space.", "Our own script averages the atoms' charges, and gives any maximum of the density on a bond between two like atoms of a non-metal or metalloid to those atoms.", "The remaining notes are on the crystal's structure and ground state.", "In a crystal of molecules, the gap in r²SCAN+rVV10 was typically 35 to 45% narrower than by G₀W₀ in our tests."], "values": {"mean_charges_e": {"C": 0.45, "H": 0.25, "O": -0.58, "N": -0.61}, "charges_of_unlike_sites_e": {"C1": 1.3, "C2": 0.05, "C3": -0.01, "H1": 0.5, "H2": 0.02, "H3": 0.06, "H4": 0.51, "H5": 0.51, "H6": 0.51, "H7": 0.02, "H8": 0.06, "H9": 0.04, "O1": -0.61, "O2": -0.6, "O3": -0.54, "N1": -1.35, "N2": -1.35, "N3": 0.88}, "mean_basin_volumes_Å3": {"C": 7.9, "H": 4.8, "O": 15.6, "N": 13.1}}, "structure": {"cell": {"a": 6.54, "b": 6.637, "c": 7.943, "alpha": 72.24, "beta": 86.01, "gamma": 82.38}, "sites": [["C", "2i", 0.0382, 0.1616, 0.1956], ["C", "2i", 0.1861, 0.3034, 0.2187], ["C", "2i", 0.2, 0.283, 0.415], ["H", "2i", 0.0062, 0.8627, 0.1901], ["H", "2i", 0.0496, 0.3269, 0.4706], ["H", "2i", 0.1335, 0.4674, 0.1449], ["H", "2i", 0.2065, 0.6146, 0.8194], ["H", "2i", 0.2611, 0.919, 0.2011], ["H", "2i", 0.2649, 0.8649, 0.8251], ["H", "2i", 0.2569, 0.1206, 0.4907], ["H", "2i", 0.3372, 0.2609, 0.1642], ["H", "2i", 0.3067, 0.3894, 0.4294], ["O", "2i", 0.192, 0.3189, 0.8172], ["O", "2i", 0.4428, 0.0728, 0.8026], ["O", "2i", 0.4905, 0.6284, 0.1688], ["N", "2i", 0.1063, 0.9654, 0.1972], ["N", "2i", 0.1595, 0.7675, 0.818], ["N", "2i", 0.3825, 0.255, 0.8172]], "relaxed_in": "r²SCAN+rVV10", "starting_structure": "a measured one from the Crystallography Open Database"}, "ground_state": {"method": "r²SCAN+rVV10", "program": "our DFT code", "energy_above_hull_meV_per_atom": 317, "magnetic_order": "none"}, "notes_on_the_results": {"notes": ["The basins leave out 6% of the cell, where the density is under 0.001 electrons per bohr³.", "The remaining notes are on the crystal's structure and ground state.", "Another structure of this formula, a measured one (COD 2001741) in space group P2_1/c, made of separate C₂H₆O₂N₂ molecules, lies 61 meV per atom below the crystal."]}, "run_times": {"this_property": ["Our DFT code, r²SCAN+rVV10 single point with Bader charges (36 atoms, 120 k-points): 28 s on 16 vCPUs (Intel Xeon)."]}}